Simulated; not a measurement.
{"material": "amorphous SiO₂/largely crystalline HfO₂ with an oxide layer of 75% Ca and 25% Ra", "family": "dipole layers between amorphous silica and largely crystalline hafnia", "design": {"dopant": "Ca", "codopant": "Ra", "share": 25}, "added_cations_1e14_per_cm2": {"Ca": 5.44, "Ra": 1.81}, "method": "Learned potentials made this structure. NEP89 quenched the two films, and PET-MAD relaxed them, and then, with every mass set to 25 u, melted the middle of the stack at 5000 K, held it at 3200 K for 4.5 ps, cooled it to 1400 K in 9 ps and then to 100 K, and relaxed it. r²SCAN at 500 eV (PAW, Γ point, dipole correction) then relaxed it for up to 12 steps, towards 0.12 eV/Å. Atoms tagged 0 stayed where the potentials put them, and those tagged 2 moved as one body. The undoped stacks' and crystalline oxides' values were calculated beforehand in the DFT code, with the same PAW files. A threshold shift is the vacuum step of a blank, which is the same stack with a layer of HfO₂, less this stack's.", "check_against_measurements": "This method missed its check: for six elements, differences between mean shifts were 0.32 V off, where 0.25 was allowed and predicting no change gives 0.44. That supports a large change's direction, and not its size. The other quantities are unchecked. No measured shift was compared for Ca. No measured shift was compared for Ra.", "limits": "There is no silicon channel, gate metal or fixed charge, and the layer was put at the interface by hand. The potentials have no explicit long-range electrostatics. PET-MAD's energies favour large dipoles more than r²SCAN's do, so it probably exaggerates differences between layers. The slab's free faces can set its gap. The melt's height is fixed by an assumed volume for each oxide, which the added thickness mostly repeats.", "note": "This is one small glass. Its step scatters from glass to glass by 0.6 to 1.2 V, depending on the layer, so only the mean of many is a prediction. A state's shares are as the DFT code divides it among the atoms, and another division would give other shares.", "zero_of_the_shifts": "The blank only adds HfO₂ to HfO₂, which should shift nothing, yet its vacuum step lies 0.26 ± 0.05 V from that of the stack with no layer, for an unknown cause. So the zero of these shifts is unsure by about that much, and those from the blank were mostly more negative than the measured ones.", "threshold_shift_of_all_cells_V": {"mean": -1.107, "standard_error": 0.083, "cells": 127, "mean_from_the_stack_with_no_layer": -0.846}, "r2SCAN": {"vacuum_step_hafnia_less_silica_eV": 0.19, "slab_gap_eV": 3.925, "highest_filled_state_shares": {"Si": 0.0, "O": 0.95, "Hf": 0.05, "Ca": 0.0, "Ra": 0.0}, "lowest_empty_state_shares": {"Si": 0.2, "O": 0.68, "Hf": 0.02, "Ca": 0.08, "Ra": 0.02}, "threshold_shift_V": -1.151, "largest_force_left_eV_per_angstrom": 0.117, "dopants": {"Ca": {"effective_coordination_number": 4.59, "oxygen_bond_angstrom": 2.321, "share_of_its_oxygens_on_Si": 0.6, "share_of_its_oxygens_on_Hf": 0.4}, "Ra": {"effective_coordination_number": 4.8, "oxygen_bond_angstrom": 2.795, "share_of_its_oxygens_on_Si": 0.27, "share_of_its_oxygens_on_Hf": 0.73}}, "Si_O_Si_bridges": 44, "oxygens_on_one_Si": 8, "O_O_bonds": 0}, "structure_from_the_learned_potentials": {"cell_angstrom": [10.5, 10.5, 29.0], "elements": "Si O Si O O Si Si O Si O O O O Si O Si O O O O Si O Si O O Si Si Si O O O O Si O O Si O O O Si O O O Si O Si O O O O O O O Si Si O O O O O O O Si Si Si O Si O O Si O O Hf Hf Hf Hf Hf O O O Hf Hf O Hf Hf O O O O O O Hf O O O O O O Hf Hf O Hf O O O O O O Hf O O O Hf O Hf O Hf Hf O O O O O Hf O Hf O O O O O Hf Hf O Hf Hf O O O O O O O O Ca O O Ca Ca O O O Ca Ca O O Ra Ca Ra O", "tags": "1111001010010000000001011110000101010010101000101011001100011111111100112221222221112211211212121111121211121212221211212212121212211221211121221111111111111111", "positions_angstrom": [[7.937, 5.164, 8.756], [3.062, 1.815, 12.085], [1.457, 1.866, 11.548], [0.378, 9.731, 12.966], [0.617, 8.298, 5.783], [5.634, 7.336, 8.463], [5.631, 4.869, 12.858], [6.863, 6.361, 8.913], [10.388, 8.528, 12.015], [8.092, 10.269, 7.859], [0.619, 5.64, 5.919], [5.08, 7.967, 9.838], [3.835, 1.949, 5.293], [0.667, 4.243, 6.749], [4.625, 6.351, 7.637], [8.202, 0.136, 6.265], [4.425, 3.103, 7.534], [7.179, 9.641, 5.453], [0.771, 4.534, 8.347], [8.822, 2.155, 8.493], [4.677, 1.736, 8.372], [4.803, 3.925, 11.748], [8.435, 2.931, 7.126], [2.743, 9.24, 9.505], [5.19, 4.49, 14.343], [2.304, 6.765, 12.561], [4.4, 2.399, 11.332], [1.352, 7.004, 6.379], [7.817, 1.752, 6.142], [5.42, 7.312, 5.291], [9.778, 3.491, 6.426], [0.272, 8.835, 10.398], [3.579, 0.453, 5.936], [5.715, 1.536, 11.669], [2.006, 3.444, 6.316], [3.678, 8.469, 10.6], [9.753, 10.49, 5.784], [1.272, 7.04, 8.012], [2.932, 7.108, 11.083], [5.799, 8.831, 5.857], [4.048, 9.396, 11.851], [2.869, 7.014, 5.83], [1.218, 3.302, 10.808], [7.788, 0.97, 8.908], [6.238, 1.427, 8.696], [0.658, 9.84, 6.281], [8.1, 4.467, 10.246], [2.009, 0.063, 5.726], [9.262, 6.058, 8.479], [0.725, 9.852, 7.89], [7.841, 0.386, 10.395], [8.844, 8.115, 12.079], [3.978, 0.544, 7.514], [3.627, 3.347, 6.138], [0.781, 4.674, 11.517], [1.231, 0.751, 10.346], [5.976, 8.555, 7.45], [4.214, 4.76, 5.54], [7.401, 4.099, 7.649], [9.821, 4.404, 12.253], [0.772, 7.288, 12.611], [4.012, 2.114, 9.79], [8.38, 3.826, 11.767], [0.359, 5.99, 8.863], [7.205, 0.961, 11.786], [1.932, 5.122, 12.572], [1.214, 9.821, 9.502], [7.279, 4.545, 12.672], [4.566, 9.791, 5.375], [4.319, 6.324, 6.035], [0.68, 1.815, 12.949], [0.484, 5.864, 10.447], [6.904, 4.444, 22.177], [9.492, 2.691, 23.276], [4.241, 9.693, 23.268], [2.786, 4.456, 18.171], [9.494, 9.69, 23.273], [8.345, 0.944, 23.701], [5.495, 6.192, 21.692], [2.773, 6.193, 21.888], [1.658, 4.444, 22.18], [5.365, 6.22, 19.51], [4.216, 4.406, 19.647], [0.1, 2.885, 19.591], [9.491, 6.189, 23.275], [5.535, 4.446, 23.652], [1.455, 7.9, 20.067], [1.469, 4.426, 20.006], [0.285, 7.946, 23.642], [2.841, 4.322, 16.164], [6.372, 10.015, 17.597], [1.658, 7.944, 22.172], [1.426, 9.692, 18.145], [8.343, 4.444, 23.703], [4.007, 1.01, 20.031], [0.284, 4.439, 23.649], [6.674, 5.978, 18.012], [1.098, 0.99, 20.028], [2.734, 7.93, 18.244], [4.779, 9.567, 16.25], [1.37, 2.704, 18.04], [6.907, 7.939, 22.173], [4.172, 7.973, 19.651], [2.77, 2.696, 21.892], [6.629, 0.954, 19.956], [6.542, 2.775, 17.77], [9.544, 7.741, 19.159], [0.246, 2.686, 21.693], [5.314, 2.648, 19.541], [8.025, 6.19, 21.882], [6.618, 8.025, 20.016], [5.492, 2.702, 21.692], [6.908, 0.944, 22.174], [2.77, 9.694, 21.88], [2.625, 0.967, 18.609], [5.534, 0.945, 23.64], [7.856, 1.043, 17.63], [5.45, 9.705, 19.586], [8.344, 7.936, 23.701], [9.421, 4.658, 19.618], [8.02, 2.695, 21.887], [3.094, 7.947, 23.699], [4.157, 0.498, 15.066], [4.241, 2.695, 23.278], [3.967, 6.187, 17.911], [1.655, 0.943, 22.174], [3.919, 9.929, 18.111], [3.094, 0.942, 23.699], [8.991, 5.099, 16.79], [0.243, 9.695, 21.688], [5.535, 7.944, 23.645], [0.026, 9.5, 19.554], [7.894, 4.339, 18.254], [3.094, 4.447, 23.709], [4.243, 6.194, 23.278], [0.2, 6.216, 19.6], [5.494, 9.689, 21.685], [3.255, 8.271, 16.336], [1.42, 6.189, 18.0], [6.695, 4.336, 20.043], [0.25, 6.189, 21.695], [9.059, 2.519, 18.393], [0.284, 0.939, 23.647], [8.017, 9.691, 21.891], [2.604, 10.216, 13.445], [3.893, 2.481, 17.934], [7.314, 10.429, 12.965], [5.741, 8.621, 13.157], [7.537, 6.729, 11.266], [8.276, 2.24, 12.015], [8.589, 1.08, 15.858], [5.865, 8.203, 15.329], [4.54, 2.784, 15.721], [4.147, 6.291, 15.502], [3.208, 7.3, 13.733], [9.064, 10.29, 18.567], [8.133, 7.77, 16.93], [9.357, 0.605, 13.79], [0.281, 3.883, 15.423], [5.695, 6.435, 12.457]]}, "structure_after_r2SCAN": {"cell_angstrom": [10.5, 10.5, 29.0], "elements": "Si O Si O O Si Si O Si O O O O Si O Si O O O O Si O Si O O Si Si Si O O O O Si O O Si O O O Si O O O Si O Si O O O O O O O Si Si O O O O O O O Si Si Si O Si O O Si O O Hf Hf Hf Hf Hf O O O Hf Hf O Hf Hf O O O O O O Hf O O O O O O Hf Hf O Hf O O O O O O Hf O O O Hf O Hf O Hf Hf O O O O O Hf O Hf O O O O O Hf Hf O Hf Hf O O O O O O O O Ca O O Ca Ca O O O Ca Ca O O Ra Ca Ra O", "tags": "1111001010010000000001011110000101010010101000101011001100011111111100112221222221112211211212121111121211121212221211212212121212211221211121221111111111111111", "positions_angstrom": [[7.954, 5.196, 8.705], [3.071, 1.902, 12.062], [1.486, 1.917, 11.541], [0.344, 9.77, 13.01], [0.617, 8.298, 5.783], [5.634, 7.336, 8.463], [5.596, 5.052, 12.68], [6.863, 6.361, 8.913], [10.246, 8.664, 12.008], [8.092, 10.269, 7.859], [0.619, 5.64, 5.919], [5.015, 7.984, 9.791], [3.835, 1.949, 5.293], [0.667, 4.243, 6.749], [4.625, 6.351, 7.637], [8.202, 0.136, 6.265], [4.425, 3.103, 7.534], [7.179, 9.641, 5.453], [0.771, 4.534, 8.347], [8.822, 2.155, 8.493], [4.677, 1.736, 8.372], [4.781, 4.019, 11.648], [8.435, 2.931, 7.126], [2.695, 9.28, 9.568], [5.183, 4.838, 14.186], [2.084, 6.852, 12.51], [4.394, 2.465, 11.31], [1.352, 7.004, 6.379], [7.817, 1.752, 6.142], [5.42, 7.312, 5.291], [9.778, 3.491, 6.426], [0.145, 8.954, 10.394], [3.579, 0.453, 5.936], [5.738, 1.635, 11.64], [2.006, 3.444, 6.316], [3.661, 8.492, 10.633], [9.753, 10.49, 5.784], [1.272, 7.04, 8.012], [2.825, 7.17, 11.086], [5.799, 8.831, 5.857], [4.104, 9.382, 11.881], [2.869, 7.014, 5.83], [1.224, 3.352, 10.77], [7.788, 0.97, 8.908], [6.238, 1.427, 8.696], [0.658, 9.84, 6.281], [8.181, 4.508, 10.168], [2.009, 0.063, 5.726], [9.263, 6.089, 8.37], [0.725, 9.852, 7.89], [7.827, 0.414, 10.406], [8.664, 8.345, 12.099], [3.978, 0.544, 7.514], [3.627, 3.347, 6.138], [0.741, 4.693, 11.492], [1.216, 0.816, 10.327], [5.976, 8.555, 7.45], [4.214, 4.76, 5.54], [7.401, 4.099, 7.649], [9.793, 4.482, 12.249], [0.526, 7.311, 12.478], [4.012, 2.119, 9.776], [8.382, 3.919, 11.709], [0.342, 5.994, 8.834], [7.234, 1.095, 11.774], [1.84, 5.207, 12.561], [1.178, 9.874, 9.523], [7.238, 4.664, 12.522], [4.566, 9.791, 5.375], [4.319, 6.324, 6.035], [0.663, 1.95, 12.901], [0.407, 5.872, 10.411], [6.987, 4.981, 21.922], [9.574, 3.228, 23.021], [4.324, 10.23, 23.014], [2.86, 4.998, 17.94], [9.576, 10.228, 23.018], [8.427, 1.481, 23.446], [5.578, 6.729, 21.438], [2.856, 6.73, 21.633], [1.74, 4.981, 21.925], [5.473, 6.757, 19.247], [4.305, 4.957, 19.388], [0.173, 3.417, 19.339], [9.573, 6.727, 23.02], [5.618, 4.984, 23.397], [1.572, 8.436, 19.806], [1.544, 4.957, 19.758], [0.368, 8.483, 23.387], [2.962, 4.786, 15.972], [6.5, 10.464, 17.361], [1.74, 8.481, 21.917], [1.515, 10.233, 17.869], [8.426, 4.981, 23.449], [4.102, 1.508, 19.805], [0.367, 4.976, 23.395], [6.771, 6.527, 17.76], [1.203, 1.521, 19.781], [2.814, 8.462, 17.983], [4.927, 10.03, 16.035], [1.436, 3.227, 17.795], [6.989, 8.476, 21.919], [4.259, 8.503, 19.39], [2.853, 3.233, 21.637], [6.719, 1.493, 19.678], [6.592, 3.285, 17.501], [9.684, 8.286, 18.813], [0.329, 3.223, 21.439], [5.399, 3.189, 19.303], [8.108, 6.727, 21.627], [6.704, 8.55, 19.777], [5.575, 3.239, 21.438], [6.991, 1.481, 21.919], [2.853, 10.231, 21.626], [2.733, 1.474, 18.39], [5.616, 1.482, 23.386], [7.919, 1.552, 17.482], [5.551, 10.208, 19.34], [8.427, 8.474, 23.446], [9.519, 5.22, 19.287], [8.103, 3.232, 21.632], [3.177, 8.484, 23.444], [4.264, 0.933, 14.908], [4.324, 3.232, 23.023], [4.056, 6.745, 17.645], [1.738, 1.48, 21.919], [4.023, 10.427, 17.863], [3.177, 1.479, 23.445], [8.997, 5.542, 16.44], [0.326, 10.232, 21.433], [5.618, 8.481, 23.39], [0.132, 10.03, 19.304], [7.966, 4.866, 17.955], [3.176, 4.984, 23.454], [4.326, 6.731, 23.023], [0.288, 6.763, 19.344], [5.576, 10.226, 21.43], [3.272, 8.857, 16.004], [1.523, 6.722, 17.749], [6.779, 4.861, 19.786], [0.333, 6.726, 21.44], [9.117, 3.06, 18.169], [0.367, 1.476, 23.393], [8.1, 10.228, 21.637], [2.642, 9.868, 13.731], [3.962, 2.996, 17.749], [7.394, 10.67, 13.026], [6.076, 8.818, 12.917], [7.662, 6.726, 11.214], [8.306, 2.347, 11.915], [8.707, 1.535, 15.726], [5.873, 8.578, 15.055], [4.614, 3.187, 15.581], [4.204, 6.704, 15.316], [2.851, 7.494, 13.717], [9.151, 10.884, 18.457], [8.28, 8.226, 16.551], [9.44, 0.842, 13.781], [0.333, 4.11, 15.331], [5.706, 6.591, 12.202]]}, "run_times": ["melt and quench of 2 cells with the learned potential PET-MAD, 64 runs (160 atoms): 3,443 to 6,582 s each on 4 vCPUs (AMD EPYC, Intel Xeon).", "r²SCAN relaxation, 127 runs (160 atoms): 231 to 2,718 s each on 16 vCPUs (AMD EPYC, Intel Xeon).", "HSE06 single point, 4 runs (160 atoms): 812 to 946 s each on 16 vCPUs (Intel Xeon)."]}